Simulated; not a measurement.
{"formula": "CaMn(CO3)2", "space_group": "R-3", "property": "magnetic ordering temperature, exchange couplings and magnons", "method": {"name": "r²SCAN+U (U = 1.7 eV on Mn) fit to collinear orders' energies, with a classical Monte Carlo", "program": "The DFT code and UppASD 6.0.2", "known_error": "On oxides and fluorides with a U it was mostly too low, and came within a quarter of the measured ordering temperature for 7 of 9 in our first test but only 1 of 11 in a second, where it gave 0.1 to 2 times the measured one, and it was far too high for a ferromagnetic iodide."}, "notes": ["These values belong to the calculated collinear order, which may well not be the real one, and another order would have others.", "The couplings are from the energies of collinear orders, with the relaxed crystal held. 18 runs were made, in cells of up to 40 atoms. The k-meshes have 24 to 49 points.", "The model leaves out anisotropy, which can hold a collinear order against a small gain.", "The Curie–Weiss temperature is much rougher than an ordering temperature, and can have the wrong sign where couplings compete.", "A coupling's neighbours are the number of such pairs that an atom of its first site has, on average.", "With the same couplings, quantum spins S would have mean-field and Curie–Weiss temperatures (S + 1)/S times as large as these classical ones.", "With a U the couplings and magnons may still be too strong. Classical spins order too low, which can hide that in the temperature.", "The remaining notes are on the crystal's structure and ground state.", "In our tests on oxides of divalent Mn or Ni, the gap in r²SCAN with a U was mostly too narrow, by up to 1.8 eV.", "r²SCAN+U can choose the wrong magnetic order, or give one to a crystal that really has none."], "caution": "Some of these results are doubtful; see the notes after them.", "values": {"neel_temperature_K": null, "mean_field_temperature_K": null, "curie_weiss_temperature_K": -12, "model_keeps_the_order": false, "magnon_bandwidth_meV": null, "mean_spins_with_what_they_induce_μB": {"Mn": 5.0}, "chief_couplings": [{"pair": "Mn–Mn", "distance_Å": 4.89, "neighbours": 6, "spins": "67% opposed", "J_meV": -0.5}, {"pair": "Mn–Mn", "distance_Å": 6.12, "neighbours": 6, "spins": "33% opposed", "J_meV": 0.01}, {"pair": "Mn–Mn", "distance_Å": 7.83, "neighbours": 6, "spins": "opposed", "J_meV": 0.0}]}, "structure": {"cell": {"a": 4.89, "c": 16.292}, "sites": [["Ca", "3a", 0, 0, 0], ["Mn", "3b", 0, 0, 0.5], ["C", "6c", 0, 0, 0.2454], ["O", "18f", 0.0194, 0.2722, 0.2462]], "relaxed_in": "r²SCAN+U (U = 1.7 eV on Mn)", "starting_structure": "a calculated one from the Open Quantum Materials Database"}, "ground_state": {"method": "r²SCAN+U", "program": "dft", "energy_above_hull_meV_per_atom": 0, "magnetic_order": "antiferromagnetic"}, "notes_on_the_results": {"notes": ["They are fitted to E = −Σ J e·e over pairs of unit vectors, so a positive J favours parallel spins. There are 6 couplings, out to 9.2 Å, which take in those of longer bonds. Of the couplings, 3 are too small to tell from none, and taken as none. The fit misses the energies by 0.01 meV per spin, where those energies span 2.0 meV per spin.", "All of one atom's couplings add up to: Mn +1.05 meV. In such a sum each counts as positive where it favours this order. In the model, parallel spins lie 2.0 meV per spin above this order, with the structure held.", "Cooled in UppASD, the model ends in a spiral or canted state, 0.23 meV per spin below this order. That gain is 30.9% of the cooled state's energy. In that state the Mn–Mn pairs at 4.89 Å that are parallel in this order have a mean cosine of −0.50, and the Mn–Mn pairs at 4.89 Å that are opposed in this order have a mean cosine of −0.50.", "In a classical Monte Carlo (UppASD) the cooled state orders at 1.7 K, against 5.9 K in mean field. Since that state isn't the collinear order that was calculated, neither of its temperatures is given as a value. Its layers or chains are hardly coupled, or their couplings cancel, and a lone layer or chain of such spins never quite orders. So the Monte Carlo's figure is only an estimate: the temperature at which the order spreads across the finite sample that was simulated, or across one of its layers. Whether and where the real crystal orders would depend on its anisotropy and on quantum fluctuations, which are left out."]}, "run_times": {"this_property": ["r²SCAN+U single point, 16 runs (spin-polarised): from 7 s (20 atoms, 40 k-points) to 50 s (40 atoms, 24 k-points) on 16 vCPUs, summing to 7.8 min.", "r²SCAN+U single point, 2 runs (20 atoms, 49 k-points, spin-polarised): 17 to 31 s each on 4 vCPUs (Intel Xeon).", "UppASD, classical Heisenberg Monte Carlo temperature scan with the model's ground state (2 spins and 18 couplings per cell, supercells of some thousands of spins): 41 s on 16 vCPUs (AMD EPYC).", "Together these used 2.3 vCPU-hours."]}}